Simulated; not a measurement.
{"formula": "TiB2", "space_group": "P6/mmm", "property": "relaxed structure and ground state", "method": {"name": "r²SCAN-L", "program": "VASP 6.6.1", "in_general": "The crystal is relaxed with density functional theory in VASP, a plane-wave PAW code, using r²SCAN-L, a meta-GGA functional that takes the density's Laplacian in place of the orbitals' kinetic energy, with spin. DFT starts from a learned potential's guess (PET-MAD or PET-OMat) where that lies near the starting structure, and from the starting structure too where the guess goes far. A few collinear magnetic orders are tried wherever a moment survives, and the relaxation keeps the starting symmetry unless such an order lowers it. All this is at 0 K, for perfectly ordered crystals, without zero-point energy, spin–orbit coupling, a Hubbard U or long-range dispersion forces. VASP gives the energies, forces and stresses, and our own optimiser moves the atoms and the cell, with the stress corrected for the finite cutoff. With moments it converges badly in VASP at these settings. In our tests on 16 small magnets a tenth of its runs failed, and only four crystals had a result after four or more hours on 16 CPUs. Four elements that it doesn't take here converged in it to energies that seem too low by over 0.1 eV per atom, and a compound could do the same.", "caveats": ["In our tests this functional took one or more elements, which it isn't run on, to energies that seem too low by over 0.1 eV per atom. A compound could do the same."]}, "structure": {"cell": {"a": 3.023, "c": 3.229}, "sites": [["Ti", "1a", 0, 0, 0], ["B", "2d", "1/3", "2/3", 0.5]], "relaxed_in": "r²SCAN-L", "starting_structure": "a measured one from the Crystallography Open Database", "before_relaxation": {"space_group": "P6/mmm", "cell": {"a": 3.029, "c": 3.228}, "sites": [["Ti", "1a", 0, 0, 0], ["B", "2d", "1/3", "2/3", 0.5]]}}, "values": {"volume_Å3_per_atom": 8.52, "density_g_per_cm3": 4.52, "formation_energy_eV_per_atom": -1.054, "band_gap_eV": 0.0, "magnetic_order": "none"}, "measured": ["Measured at an unlisted temperature: a = 3.029 Å and c = 3.228 Å (Möhr et al., Zeitschrift für anorganische und allgemeine Chemie, 1996; COD 2002799). The relaxed volume is 0.4% smaller."], "notes_on_the_results": {"notes": ["Relaxed TiB₂: space group P6/mmm, 3 atoms in the primitive cell, 8.52 Å³ per atom, 4.52 g/cm³", "Neighbours: Ti has 12 B at 2.38 Å and 8 Ti (6 at 3.02 and 2 at 3.23 Å). B has 3 B at 1.75 Å and 6 Ti at 2.38 Å.", "Formation energy: −1.054 eV per atom, from hcp Ti (space group P6_3/mmc) and α-rhombohedral B (space group R-3m).", "Magnetism: no moments. No lower state came from starting with parallel spins.", "Band gap (r²SCAN-L): none, so it is a metal. Its electrons could fill whole bands, but these overlap the next by at least 0.70 eV. The density of states at the Fermi level, averaged over about 0.1 eV, is 0.13 per eV per atom."]}, "run_times": {"this_calculation": ["VASP, r²SCAN-L single point, 3 runs (3 atoms, light settings): from 19 s (1,210 k-points) to 42 s (1,210 k-points, spin-polarised) on 4 vCPUs, summing to 87 s.", "The learned potential PET-OMat, finite-difference Hessian to precondition DFT's relaxation, 2 runs (3 atoms): 10 to 14 s each on 4 vCPUs.", "VASP, r²SCAN-L relaxation (3 atoms, 900 k-points, 3 steps): 82 s on 4 vCPUs (AMD EPYC).", "VASP, r²SCAN-L relaxation (3 atoms, 5,100 k-points, 3 steps): 3.0 min on 16 vCPUs (Intel Xeon).", "VASP, r²SCAN-L single point with band energies (3 atoms, 2,028 k-points, bands at 317 k-points): 81 s on 4 vCPUs (AMD EPYC).", "Together these used 66 vCPU-minutes."]}}